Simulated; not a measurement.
{"formula": "Ca2Sc2Bi2S", "space_group": "I4/mmm", "property": "optical response and colour of a metal", "method": {"name": "r²SCAN+rVV10", "program": "dft", "known_error": "In our tests on 21 metals, its reflectance near 633 nm missed the measured one by 4 percentage points in the median, but by 19 to 28 in copper, TiN and AuAl₂, and in an earlier test by 38 in VN."}, "notes": ["The spectrum is that of independent particles, without local fields or spin–orbit coupling. The free electrons' damping isn't calculated, but taken as 0.1 eV. The transitions between bands are smeared by 0.1 eV, and their lifetimes, which would smooth peaks and dips, are left out.", "A reflectance is a flat surface's at normal incidence, and the colour is that of its mirror reflection in daylight. They and ε are means over polarisations. The film is free-standing and has that mean ε, and the sunlight is AM1.5G. The sphere is far smaller than the wavelength, and a value for a range is a mean over photon energy.", "These are the figures of the magnetic order that is given, and can change much with that order. The plasma energy and colour can be far off if the moments are false.", "The lowest plasmon is taken as the first energy at which ε₁ rises through zero with an ε₂ under 2, or under 5 if that zero is sharp. The strongest peak of energy loss can lie far higher. Over 8 eV ε₁ often grazes zero, so the plasmon can be many eV wide, and another zero could have counted. Its energy hasn't been tested against measurement."], "caution": "The crystal's structure or ground state is in some doubt; see the notes after the results.", "structure": {"cell": {"a": 4.837, "c": 16.301}, "sites": [["Ca", "4e", 0, 0, 0.1708], ["Sc", "4c", 0, 0.5, 0], ["Bi", "4e", 0, 0, 0.3684], ["S", "2a", 0, 0, 0]], "relaxed_in": "r²SCAN+rVV10", "starting_structure": "a calculated one from the Alexandria database"}, "values": {"unscreened_plasma_energy_of_free_electrons_eV": 2.45, "least_unscreened_plasma_energy_over_polarisations_eV": 1.24, "polarisation_of_plasmon_and_onset": "across c", "lowest_plasmon_eV": 13.67, "interband_onset_eV": null, "reflectance_percent": {"450 nm": 41, "550 nm": 37, "633 nm": 35, "650 nm": 35}, "permittivity_at_633_nm": {"ε1": 9.3, "ε2": 8.8}, "interband_ε2": {"0.5 eV": 24, "0.75 eV": 11, "1 eV": 6.1, "1.25 eV": 4.7, "1.5 eV": 4.7, "2 eV": 8.8, "3 eV": 12, "5 eV": 7.5}, "colour_CIELAB": {"L*": 67, "a*": 1, "b*": -5, "C*": 5}, "sunlight_absorbed_by_an_opaque_piece_percent": 62, "daylight_through_a_10_nm_film_percent": 40, "width_of_hyperbolic_range_eV": 0.0, "absorption_of_a_small_sphere_in_water_um2_per_um3": {"400 to 700 nm": 12, "700 to 1350 nm": 8.0}, "mean_interband_ε2_from_800_to_2500_nm": 8.5}, "ground_state": {"method": "r²SCAN+rVV10", "program": "dft", "energy_above_hull_meV_per_atom": 90, "magnetic_order": "ferromagnetic", "kind_of_order_is_decided_in_this_method": false}, "notes_on_the_results": {"notes": ["The free electrons' plasma energy is 2.45 eV (2.9 across c and 1.2 along c). The plasmon is given for light polarised across c, where the crystal conducts best. That polarisation's ε₁ first rises through zero at 1.21 eV, but with an ε₂ of 6.8 that is too damped to count as a plasmon. The lowest zero that is sharp, or has little loss, is the plasmon at 13.67 eV.", "Up to 8 eV, the mean ε₂ of the transitions between bands has a local peak of 13 at 2.8 eV. For light polarised across c, the ε₂ of the transitions between bands is already over 1 at 0.3 eV, the lowest energy that is looked at, so no onset is given. A clear window, in which it stays under 1 just above the plasmon, is looked for only where the plasmon lies under 5 eV.", "Between 0.5 and 5 eV, a small sphere of it in water absorbs with its most prominent peak at 1.19 eV, where its cross-section for each volume is 11 μm² per μm³ and ε is −0.39 + 7.0i for the polarisation that absorbs most. By 5 eV that cross-section has risen further, to 74. The sphere's plasmon needs ε₁ near −3.5 and a small ε₂.", "From 0.44 eV to 1.21 eV, ε₁ is negative for one polarisation and positive for another, and that is the widest of several such stretches. But to count as hyperbolic it has to be larger in size than ε₂ in both, and no such range is 0.05 eV wide. Within that stretch it comes nearest at 0.82 eV, where ε is −12 + 13i across c and 5.4 + 5.5i along c.", "The remaining notes are on the crystal's structure and ground state.", "The magnetic order is undecided, since the lowest states are too close to rank with confidence. DFT often gives a metal weak moments that the real one lacks, so this one's may not be real."]}, "run_times": {"this_property": ["r²SCAN+rVV10 single point with independent-particle optics (7 atoms, 512 k-points, 114 bands, k·p interpolation between the k-points, spin-polarised): 45 s on 16 vCPUs (AMD EPYC)."]}}